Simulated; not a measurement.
{"material": "amorphous Al₀.₆Pr₀.₄O₁.₅ on 4H-SiC", "family": "amorphous insulators on GaN and silicon carbide", "design": {"channel": "4H-SiC", "host": "Al", "guest": "Pr", "share": 0.4, "nitrogen": 0}, "what": "one periodic stack of amorphous Al₀.₆Pr₀.₄O₁.₅ and 4H-SiC(0001), with two interfaces", "formula": "Al24Pr16C120H24O72Si120", "method": "Quenched from the melt with the learned potential PET-MAD, and partly relaxed in r²SCAN (our DFT code) with the channel's inner planes held. The barriers use this stack's line-up, HSE06 edges for the channel, and dielectric-dependent PBE0 edges for the vibrating glass. The channel is two mirrored halves, whose backs are capped with hydrogen and face each other across a gap.", "check_against_measurements": {"summary": "Barriers for holes were compared with 18 photoemission values from three groups, mostly of simple oxides on GaN. A change of insulator within one group's values was 0.63 eV off, against 1.03 eV for predicting no change, but among the metal oxides alone it was hardly better than predicting no change. Barriers for electrons failed the same check (1.6 eV off, no better than no change), and oxynitrides, the interface's own dipole and the other properties are unchecked.", "properties": {"barrier for holes": {"bar": "missed, with an error in a change of 0.63 eV, where 0.5 was allowed and predicting no change gives 1.03", "least_change_taken_as_resolved": "0.65 eV"}}, "failed": {"barrier for electrons": "an error in a change of 1.63 eV, against a bar of 0.50 and 1.60 for predicting no change"}}, "known_limit": "Against 12 measured cases on GaN and SiC, ten of this method's conduction edges were within about 0.8 eV, as often high as low. MgO's was about 3 eV too low, and that of an oxide of Al and Ti 1.5 eV too high. So a change in the barrier for electrons between insulators was no better than predicting none. Where our DFT code holds a lanthanide's 4f shell in the core, it uses pslibrary's PAW files with an added f projector. That projector was set by agreement with VASP, so a repeat in VASP isn't wholly independent.", "caveats": ["The learned potential treated Pr as La. DFT has Pr with its 4f shell in the core, so the edges leave out any 4f levels.", "By our own rule, a cell is partly crystallised if its cations' strongest Bragg peak is over half a perfect crystal's. Glassy ones have 0.15 to 0.4 of it, and some lie between.", "The hybrid's gaps of these glasses can miss those of real films by about 2 eV either way. Silica's is 9.9 eV against a measured 8.9 (Afanas'ev and Stesmans, 2000), and MgO's barriers on GaN are 2.3 eV for holes and 0.1 for electrons, against a measured 1.2 and 2.8 (Supardan and colleagues, 2019)."], "against_photoemission": "This very pair wasn't compared. In the check's Al₂O₃ on 4H-SiC, the insulator's conduction edge over the channel's valence edge is 0.82 eV below one group's measured value, and the barrier for holes is 0.71 eV above one group's measured value. This design may miss by another amount.", "quench_ps": 13.8, "partly_crystallised": false, "strongest_bragg_peak_of_the_cations": 0.185, "barriers_ev": {"electrons": 0.685, "holes": 2.354}, "r2scan_gap_at_one_k_point_ev": 3.084, "largest_force_left_ev_angstrom": 0.466, "structure_from_learned_potential": {"lattice_angstrom": [[9.228, 5.328, 0.0], [-9.228, 5.328, 0.0], [0.0, 0.0, 45.144]], "sites_fractional": [["Si", 0.0024, 0.4997, 0.6065], ["Si", 0.1708, 0.8378, 0.6091], ["Si", 0.001, 0.0033, 0.6062], ["Si", 0.168, 0.337, 0.6046], ["Si", 0.3372, 0.6688, 0.6075], ["Si", 0.3317, 0.1704, 0.6061], ["Si", 0.5035, 0.5013, 0.6076], ["Si", 0.6687, 0.8346, 0.6051], ["Si", 0.5034, 0.0014, 0.6086], ["Si", 0.6645, 0.33, 0.6082], ["Si", 0.8362, 0.6678, 0.6091], ["Si", 0.835, 0.1716, 0.6059], ["C", 0.1697, 0.6697, 0.5944], ["C", 0.3361, 0.003, 0.5942], ["C", 0.1657, 0.1686, 0.5918], ["C", 0.3372, 0.503, 0.5932], ["C", 0.5009, 0.8345, 0.593], ["C", 0.5012, 0.3352, 0.5934], ["C", 0.6699, 0.6671, 0.5933], ["C", 0.8343, 0.0028, 0.5931], ["C", 0.667, 0.1667, 0.5931], ["C", 0.8339, 0.4998, 0.5945], ["C", 0.0022, 0.8351, 0.5944], ["C", 0.0012, 0.3354, 0.5917], ["Si", 0.1674, 0.6676, 0.5518], ["Si", 0.3337, 0.0002, 0.5519], ["Si", 0.1664, 0.1666, 0.5506], ["Si", 0.3345, 0.5009, 0.5511], ["Si", 0.4997, 0.8335, 0.5512], ["Si", 0.5004, 0.3339, 0.5514], ["Si", 0.6673, 0.6662, 0.5513], ["Si", 0.8335, 0.0005, 0.551], ["Si", 0.6663, 0.1665, 0.5514], ["Si", 0.8331, 0.4998, 0.5519], ["Si", 0.0004, 0.8333, 0.5519], ["Si", 0.9998, 0.3336, 0.5505], ["C", 0.1667, 0.5, 0.5374], ["C", 0.3333, 0.8333, 0.5374], ["C", 0.1667, 1.0, 0.5374], ["C", 0.3333, 0.3333, 0.5374], ["C", 0.5, 0.6667, 0.5374], ["C", 0.5, 0.1667, 0.5374], ["C", 0.6667, 0.5, 0.5374], ["C", 0.8333, 0.8333, 0.5374], ["C", 0.6667, 1.0, 0.5374], ["C", 0.8333, 0.3333, 0.5374], ["C", 0.0, 0.6667, 0.5374], ["C", 0.0, 0.1667, 0.5374], ["Si", 0.1667, 0.5, 0.4955], ["Si", 0.3333, 0.8333, 0.4955], ["Si", 0.1667, 1.0, 0.4955], ["Si", 0.3333, 0.3333, 0.4955], ["Si", 0.5, 0.6667, 0.4955], ["Si", 0.5, 0.1667, 0.4955], ["Si", 0.6667, 0.5, 0.4955], ["Si", 0.8333, 0.8333, 0.4955], ["Si", 0.6667, 1.0, 0.4955], ["Si", 0.8333, 0.3333, 0.4955], ["Si", 0.0, 0.6667, 0.4955], ["Si", 0.0, 0.1667, 0.4955], ["C", 0.1667, 0.6667, 0.4815], ["C", 0.3333, 0.0, 0.4815], ["C", 0.1667, 0.1667, 0.4815], ["C", 0.3333, 0.5, 0.4815], ["C", 0.5, 0.8333, 0.4815], ["C", 0.5, 0.3333, 0.4815], ["C", 0.6667, 0.6667, 0.4815], ["C", 0.8333, 0.0, 0.4815], ["C", 0.6667, 0.1667, 0.4815], ["C", 0.8333, 0.5, 0.4815], ["C", 0.0, 0.8333, 0.4815], ["C", 0.0, 0.3333, 0.4815], ["Si", 0.1667, 0.6667, 0.4397], ["Si", 0.3333, 0.0, 0.4397], ["Si", 0.1667, 0.1667, 0.4397], ["Si", 0.3333, 0.5, 0.4397], ["Si", 0.5, 0.8333, 0.4397], ["Si", 0.5, 0.3333, 0.4397], ["Si", 0.6667, 0.6667, 0.4397], ["Si", 0.8333, 0.0, 0.4397], ["Si", 0.6667, 0.1667, 0.4397], ["Si", 0.8333, 0.5, 0.4397], ["Si", 0.0, 0.8333, 0.4397], ["Si", 0.0, 0.3333, 0.4397], ["C", 1.0, 0.5, 0.4259], ["C", 0.1667, 0.8333, 0.4259], ["C", 0.0, 0.0, 0.4259], ["C", 0.1667, 0.3333, 0.4259], ["C", 0.3333, 0.6667, 0.4259], ["C", 0.3333, 0.1667, 0.4259], ["C", 0.5, 0.5, 0.4259], ["C", 0.6667, 0.8333, 0.4259], ["C", 0.5, 1.0, 0.4259], ["C", 0.6667, 0.3333, 0.4259], ["C", 0.8333, 0.6667, 0.4259], ["C", 0.8333, 0.1667, 0.4259], ["Si", 1.0, 0.5, 0.3839], ["Si", 0.1667, 0.8333, 0.3839], ["Si", 0.0, 0.0, 0.3839], ["Si", 0.1667, 0.3333, 0.3839], ["Si", 0.3333, 0.6667, 0.3839], ["Si", 0.3333, 0.1667, 0.3839], ["Si", 0.5, 0.5, 0.3839], ["Si", 0.6667, 0.8333, 0.3839], ["Si", 0.5, 1.0, 0.3839], ["Si", 0.6667, 0.3333, 0.3839], ["Si", 0.8333, 0.6667, 0.3839], ["Si", 0.8333, 0.1667, 0.3839], ["C", 0.1667, 0.6667, 0.37], ["C", 0.3333, 0.0, 0.37], ["C", 0.1667, 0.1667, 0.37], ["C", 0.3333, 0.5, 0.37], ["C", 0.5, 0.8333, 0.37], ["C", 0.5, 0.3333, 0.37], ["C", 0.6667, 0.6667, 0.37], ["C", 0.8333, 0.0, 0.37], ["C", 0.6667, 0.1667, 0.37], ["C", 0.8333, 0.5, 0.37], ["C", 0.0, 0.8333, 0.37], ["C", 0.0, 0.3333, 0.37], ["H", 0.1667, 0.6667, 0.3463], ["H", 0.3333, 0.0, 0.3463], ["H", 0.1667, 0.1667, 0.3463], ["H", 0.3333, 0.5, 0.3463], ["H", 0.5, 0.8333, 0.3463], ["H", 0.5, 0.3333, 0.3463], ["H", 0.6667, 0.6667, 0.3463], ["H", 0.8333, 0.0, 0.3463], ["H", 0.6667, 0.1667, 0.3463], ["H", 0.8333, 0.5, 0.3463], ["H", 0.0, 0.8333, 0.3463], ["H", 0.0, 0.3333, 0.3463], ["Si", 0.9978, 0.5027, 0.0005], ["Si", 0.158, 0.8288, 0.0032], ["Si", 0.0008, 0.0024, 0.0004], ["Si", 0.1627, 0.3407, 0.9978], ["Si", 0.3352, 0.6758, 0.9996], ["Si", 0.3276, 0.1605, 0.9986], ["Si", 0.4981, 0.499, 0.9976], ["Si", 0.6643, 0.8358, 0.0006], ["Si", 0.5023, 0.0017, 0.0007], ["Si", 0.6639, 0.329, 0.0001], ["Si", 0.8296, 0.6751, 0.9999], ["Si", 0.8351, 0.1683, 0.0007], ["C", 0.165, 0.6661, 0.0149], ["C", 0.3309, 0.9975, 0.0135], ["C", 0.1665, 0.1719, 0.0123], ["C", 0.3327, 0.5043, 0.0119], ["C", 0.5, 0.8361, 0.0145], ["C", 0.4957, 0.3297, 0.0124], ["C", 0.6619, 0.6666, 0.0137], ["C", 0.8342, 0.0013, 0.0141], ["C", 0.6672, 0.1666, 0.0149], ["C", 0.8298, 0.5038, 0.0124], ["C", 0.9962, 0.8355, 0.0155], ["C", 0.9984, 0.3366, 0.014], ["Si", 0.1667, 0.6661, 0.0564], ["Si", 0.3333, 0.0002, 0.0558], ["Si", 0.1669, 0.1682, 0.0551], ["Si", 0.3333, 0.5007, 0.0548], ["Si", 0.4999, 0.8335, 0.0561], ["Si", 0.4989, 0.3325, 0.055], ["Si", 0.6655, 0.6662, 0.0556], ["Si", 0.8336, 0.0002, 0.0559], ["Si", 0.6668, 0.1666, 0.0562], ["Si", 0.8325, 0.5008, 0.0553], ["Si", 0.9987, 0.8336, 0.0566], ["Si", 0.0, 0.334, 0.0558], ["C", 0.1667, 0.5, 0.0696], ["C", 0.3333, 0.8333, 0.0696], ["C", 0.1667, 1.0, 0.0696], ["C", 0.3333, 0.3333, 0.0696], ["C", 0.5, 0.6667, 0.0696], ["C", 0.5, 0.1667, 0.0696], ["C", 0.6667, 0.5, 0.0696], ["C", 0.8333, 0.8333, 0.0696], ["C", 0.6667, 1.0, 0.0696], ["C", 0.8333, 0.3333, 0.0696], ["C", 0.0, 0.6667, 0.0696], ["C", 0.0, 0.1667, 0.0696], ["Si", 0.1667, 0.5, 0.1115], ["Si", 0.3333, 0.8333, 0.1115], ["Si", 0.1667, 1.0, 0.1115], ["Si", 0.3333, 0.3333, 0.1115], ["Si", 0.5, 0.6667, 0.1115], ["Si", 0.5, 0.1667, 0.1115], ["Si", 0.6667, 0.5, 0.1115], ["Si", 0.8333, 0.8333, 0.1115], ["Si", 0.6667, 1.0, 0.1115], ["Si", 0.8333, 0.3333, 0.1115], ["Si", 0.0, 0.6667, 0.1115], ["Si", 0.0, 0.1667, 0.1115], ["C", 0.1667, 0.6667, 0.1255], ["C", 0.3333, 0.0, 0.1255], ["C", 0.1667, 0.1667, 0.1255], ["C", 0.3333, 0.5, 0.1255], ["C", 0.5, 0.8333, 0.1255], ["C", 0.5, 0.3333, 0.1255], ["C", 0.6667, 0.6667, 0.1255], ["C", 0.8333, 0.0, 0.1255], ["C", 0.6667, 0.1667, 0.1255], ["C", 0.8333, 0.5, 0.1255], ["C", 0.0, 0.8333, 0.1255], ["C", 0.0, 0.3333, 0.1255], ["Si", 0.1667, 0.6667, 0.1673], ["Si", 0.3333, 0.0, 0.1673], ["Si", 0.1667, 0.1667, 0.1673], ["Si", 0.3333, 0.5, 0.1673], ["Si", 0.5, 0.8333, 0.1673], ["Si", 0.5, 0.3333, 0.1673], ["Si", 0.6667, 0.6667, 0.1673], ["Si", 0.8333, 0.0, 0.1673], ["Si", 0.6667, 0.1667, 0.1673], ["Si", 0.8333, 0.5, 0.1673], ["Si", 0.0, 0.8333, 0.1673], ["Si", 0.0, 0.3333, 0.1673], ["C", 1.0, 0.5, 0.1811], ["C", 0.1667, 0.8333, 0.1811], ["C", 0.0, 0.0, 0.1811], ["C", 0.1667, 0.3333, 0.1811], ["C", 0.3333, 0.6667, 0.1811], ["C", 0.3333, 0.1667, 0.1811], ["C", 0.5, 0.5, 0.1811], ["C", 0.6667, 0.8333, 0.1811], ["C", 0.5, 1.0, 0.1811], ["C", 0.6667, 0.3333, 0.1811], ["C", 0.8333, 0.6667, 0.1811], ["C", 0.8333, 0.1667, 0.1811], ["Si", 1.0, 0.5, 0.2231], ["Si", 0.1667, 0.8333, 0.2231], ["Si", 0.0, 0.0, 0.2231], ["Si", 0.1667, 0.3333, 0.2231], ["Si", 0.3333, 0.6667, 0.2231], ["Si", 0.3333, 0.1667, 0.2231], ["Si", 0.5, 0.5, 0.2231], ["Si", 0.6667, 0.8333, 0.2231], ["Si", 0.5, 1.0, 0.2231], ["Si", 0.6667, 0.3333, 0.2231], ["Si", 0.8333, 0.6667, 0.2231], ["Si", 0.8333, 0.1667, 0.2231], ["C", 0.1667, 0.6667, 0.2371], ["C", 0.3333, 0.0, 0.2371], ["C", 0.1667, 0.1667, 0.2371], ["C", 0.3333, 0.5, 0.2371], ["C", 0.5, 0.8333, 0.2371], ["C", 0.5, 0.3333, 0.2371], ["C", 0.6667, 0.6667, 0.2371], ["C", 0.8333, 0.0, 0.2371], ["C", 0.6667, 0.1667, 0.2371], ["C", 0.8333, 0.5, 0.2371], ["C", 0.0, 0.8333, 0.2371], ["C", 0.0, 0.3333, 0.2371], ["H", 0.1667, 0.6667, 0.2608], ["H", 0.3333, 0.0, 0.2608], ["H", 0.1667, 0.1667, 0.2608], ["H", 0.3333, 0.5, 0.2608], ["H", 0.5, 0.8333, 0.2608], ["H", 0.5, 0.3333, 0.2608], ["H", 0.6667, 0.6667, 0.2608], ["H", 0.8333, 0.0, 0.2608], ["H", 0.6667, 0.1667, 0.2608], ["H", 0.8333, 0.5, 0.2608], ["H", 0.0, 0.8333, 0.2608], ["H", 0.0, 0.3333, 0.2608], ["O", 0.2783, 0.2156, 0.8615], ["O", 0.9208, 0.2072, 0.8039], ["Al", 0.3698, 0.1553, 0.8393], ["Pr", 0.2149, 0.8745, 0.7596], ["Al", 0.6126, 0.0955, 0.7364], ["O", 0.698, 0.4036, 0.7682], ["O", 0.7096, 0.607, 0.8179], ["Pr", 0.151, 0.5316, 0.8105], ["Pr", 0.7457, 0.7426, 0.7435], ["O", 0.8984, 0.4975, 0.815], ["O", 0.8396, 0.6691, 0.6454], ["O", 0.3022, 0.1261, 0.9621], ["Al", 0.8248, 0.8631, 0.9476], ["Al", 0.993, 0.0503, 0.8971], ["O", 0.5179, 0.4407, 0.7206], ["Pr", 0.6385, 0.2589, 0.8789], ["O", 0.3922, 0.484, 0.8268], ["Al", 0.4544, 0.8909, 0.932], ["O", 0.4361, 0.3671, 0.779], ["Al", 0.6968, 0.1738, 0.944], ["O", 0.4989, 0.4887, 0.9619], ["O", 0.795, 0.5167, 0.8755], ["O", 0.2692, 0.8602, 0.9244], ["O", 0.0697, 0.3132, 0.7489], ["O", 0.5438, 0.3424, 0.9125], ["Pr", 0.6419, 0.9192, 0.8701], ["O", 0.3531, 0.6672, 0.6447], ["O", 0.9987, 0.5182, 0.7582], ["O", 0.1224, 0.9965, 0.9084], ["O", 0.3529, 0.1472, 0.7485], ["O", 0.1407, 0.547, 0.9171], ["Al", 0.5319, 0.4584, 0.8127], ["O", 0.8332, 0.9532, 0.7721], ["O", 0.0109, 0.5196, 0.9639], ["O", 0.8467, 0.1868, 0.6424], ["O", 0.4409, 0.7717, 0.9026], ["Al", 0.1684, 0.6747, 0.9464], ["O", 0.9933, 0.7716, 0.8432], ["O", 0.864, 0.9223, 0.7094], ["Al", 0.2847, 0.6096, 0.8904], ["O", 0.2138, 0.8576, 0.7091], ["O", 0.2972, 0.6047, 0.7132], ["O", 0.8345, 0.3208, 0.9204], ["O", 0.3105, 0.1777, 0.6418], ["O", 0.2163, 0.1313, 0.6928], ["O", 0.5899, 0.2287, 0.7179], ["Al", 0.1515, 0.1778, 0.6604], ["O", 0.159, 0.3335, 0.6412], ["Pr", 0.0012, 0.8545, 0.6827], ["Pr", 0.3293, 0.3271, 0.9265], ["O", 0.5936, 0.9177, 0.8197], ["O", 0.0469, 0.2246, 0.9106], ["Pr", 0.3982, 0.0703, 0.68], ["O", 0.3353, 0.7135, 0.9635], ["O", 0.8401, 0.1737, 0.9644], ["O", 0.663, 0.8271, 0.6417], ["O", 0.3387, 0.4811, 0.8882], ["O", 0.0375, 0.2193, 0.6859], ["O", 0.5103, 0.5172, 0.6446], ["O", 0.1288, 0.8082, 0.9669], ["Al", 0.9446, 0.2002, 0.8431], ["O", 0.5231, 0.0121, 0.9643], ["O", 0.5268, 0.7589, 0.7576], ["Al", 0.9926, 0.3278, 0.6631], ["O", 0.6482, 0.3167, 0.6439], ["O", 0.671, 0.8463, 0.9646], ["Al", 0.2818, 0.3788, 0.8556], ["Al", 0.4946, 0.8522, 0.7868], ["Pr", 0.1616, 0.6513, 0.6814], ["Al", 0.9487, 0.1456, 0.7682], ["Al", 0.8736, 0.5475, 0.7778], ["O", 0.6689, 0.3092, 0.9643], ["O", 0.9354, 0.0411, 0.8581], ["Al", 0.4677, 0.7531, 0.7211], ["O", 0.7734, 0.173, 0.8535], ["O", 0.8608, 0.6547, 0.71], ["Al", 0.8425, 0.5934, 0.8404], ["O", 0.3013, 0.7586, 0.7895], ["O", 0.9554, 0.4068, 0.6967], ["Pr", 0.1991, 0.8517, 0.8716], ["O", 0.5217, 0.0213, 0.77], ["O", 0.2287, 0.6593, 0.8575], ["O", 0.9998, 0.9851, 0.9636], ["O", 0.0135, 0.4852, 0.6427], ["Pr", 0.9566, 0.9202, 0.811], ["O", 0.825, 0.9024, 0.9103], ["O", 0.8268, 0.7023, 0.9631], ["Pr", 0.2562, 0.3364, 0.7207], ["Al", 0.9499, 0.3682, 0.7349], ["Pr", 0.7647, 0.5082, 0.9287], ["Al", 0.5326, 0.3231, 0.7463], ["Pr", 0.6917, 0.4726, 0.6819], ["O", 0.0055, 0.0187, 0.6429], ["Al", 0.2882, 0.1863, 0.7809], ["O", 0.4205, 0.0453, 0.8586], ["O", 0.5363, 0.9448, 0.712], ["O", 0.107, 0.1284, 0.7768], ["Pr", 0.6935, 0.1999, 0.804], ["O", 0.9487, 0.7413, 0.7745], ["O", 0.266, 0.0579, 0.8084], ["Al", 0.5139, 0.6733, 0.6586], ["O", 0.5096, 0.999, 0.6446], ["O", 0.149, 0.3516, 0.9618], ["O", 0.5744, 0.7247, 0.6948], ["O", 0.11, 0.3552, 0.8472], ["Al", 0.0128, 0.3466, 0.9328], ["O", 0.5406, 0.3046, 0.8289], ["O", 0.6017, 0.0507, 0.9131], ["Al", 0.1798, 0.9626, 0.9425], ["O", 0.1771, 0.8398, 0.6456], ["O", 0.7996, 0.1883, 0.7466], ["Pr", 0.7544, 0.0033, 0.6805]]}, "structure_after_r2scan": {"lattice_angstrom": [[9.228, 5.328, 0.0], [-9.228, 5.328, 0.0], [0.0, 0.0, 45.144]], "sites_fractional": [["Si", 0.0038, 0.4989, 0.6072], ["Si", 0.171, 0.8349, 0.6088], ["Si", 0.0009, 0.001, 0.6065], ["Si", 0.1685, 0.3351, 0.6051], ["Si", 0.3392, 0.6676, 0.6071], ["Si", 0.3325, 0.1686, 0.6067], ["Si", 0.5038, 0.4993, 0.6066], ["Si", 0.6681, 0.8336, 0.6053], ["Si", 0.5024, 0.001, 0.6094], ["Si", 0.6657, 0.3305, 0.6092], ["Si", 0.8369, 0.6686, 0.6088], ["Si", 0.836, 0.1717, 0.6067], ["C", 0.1707, 0.6676, 0.5943], ["C", 0.3358, 0.0017, 0.5943], ["C", 0.1662, 0.1671, 0.5922], ["C", 0.3369, 0.5008, 0.593], ["C", 0.5016, 0.8349, 0.5932], ["C", 0.5017, 0.3332, 0.5935], ["C", 0.67, 0.667, 0.593], ["C", 0.8345, 0.0021, 0.5936], ["C", 0.6677, 0.1668, 0.5939], ["C", 0.8351, 0.4998, 0.595], ["C", 0.0031, 0.8345, 0.5941], ["C", 0.0021, 0.3345, 0.5921], ["Si", 0.1675, 0.667, 0.5518], ["Si", 0.3339, 0.0002, 0.552], ["Si", 0.1664, 0.1664, 0.5509], ["Si", 0.3341, 0.5002, 0.5511], ["Si", 0.4998, 0.8338, 0.5514], ["Si", 0.5005, 0.3333, 0.5516], ["Si", 0.6674, 0.6663, 0.5513], ["Si", 0.8334, 0.0005, 0.5513], ["Si", 0.6664, 0.1666, 0.5519], ["Si", 0.8333, 0.4997, 0.5523], ["Si", 0.0007, 0.8334, 0.5519], ["Si", 0.9998, 0.3334, 0.5508], ["C", 0.1667, 0.5, 0.5374], ["C", 0.3333, 0.8333, 0.5374], ["C", 0.1667, 1.0, 0.5374], ["C", 0.3333, 0.3333, 0.5374], ["C", 0.5, 0.6667, 0.5374], ["C", 0.5, 0.1667, 0.5374], ["C", 0.6667, 0.5, 0.5374], ["C", 0.8333, 0.8333, 0.5374], ["C", 0.6667, 1.0, 0.5374], ["C", 0.8333, 0.3333, 0.5374], ["C", 0.0, 0.6667, 0.5374], ["C", 0.0, 0.1667, 0.5374], ["Si", 0.1667, 0.5, 0.4955], ["Si", 0.3333, 0.8333, 0.4955], ["Si", 0.1667, 1.0, 0.4955], ["Si", 0.3333, 0.3333, 0.4955], ["Si", 0.5, 0.6667, 0.4955], ["Si", 0.5, 0.1667, 0.4955], ["Si", 0.6667, 0.5, 0.4955], ["Si", 0.8333, 0.8333, 0.4955], ["Si", 0.6667, 1.0, 0.4955], ["Si", 0.8333, 0.3333, 0.4955], ["Si", 0.0, 0.6667, 0.4955], ["Si", 0.0, 0.1667, 0.4955], ["C", 0.1667, 0.6667, 0.4815], ["C", 0.3333, 0.0, 0.4815], ["C", 0.1667, 0.1667, 0.4815], ["C", 0.3333, 0.5, 0.4815], ["C", 0.5, 0.8333, 0.4815], ["C", 0.5, 0.3333, 0.4815], ["C", 0.6667, 0.6667, 0.4815], ["C", 0.8333, 0.0, 0.4815], ["C", 0.6667, 0.1667, 0.4815], ["C", 0.8333, 0.5, 0.4815], ["C", 0.0, 0.8333, 0.4815], ["C", 0.0, 0.3333, 0.4815], ["Si", 0.1667, 0.6667, 0.4397], ["Si", 0.3333, 0.0, 0.4397], ["Si", 0.1667, 0.1667, 0.4397], ["Si", 0.3333, 0.5, 0.4397], ["Si", 0.5, 0.8333, 0.4397], ["Si", 0.5, 0.3333, 0.4397], ["Si", 0.6667, 0.6667, 0.4397], ["Si", 0.8333, 0.0, 0.4397], ["Si", 0.6667, 0.1667, 0.4397], ["Si", 0.8333, 0.5, 0.4397], ["Si", 0.0, 0.8333, 0.4397], ["Si", 0.0, 0.3333, 0.4397], ["C", 1.0, 0.5, 0.4259], ["C", 0.1667, 0.8333, 0.4259], ["C", 0.0, 0.0, 0.4259], ["C", 0.1667, 0.3333, 0.4259], ["C", 0.3333, 0.6667, 0.4259], ["C", 0.3333, 0.1667, 0.4259], ["C", 0.5, 0.5, 0.4259], ["C", 0.6667, 0.8333, 0.4259], ["C", 0.5, 1.0, 0.4259], ["C", 0.6667, 0.3333, 0.4259], ["C", 0.8333, 0.6667, 0.4259], ["C", 0.8333, 0.1667, 0.4259], ["Si", 1.0, 0.5, 0.3839], ["Si", 0.1667, 0.8333, 0.3839], ["Si", 0.0, 0.0, 0.3839], ["Si", 0.1667, 0.3333, 0.3839], ["Si", 0.3333, 0.6667, 0.3839], ["Si", 0.3333, 0.1667, 0.3839], ["Si", 0.5, 0.5, 0.3839], ["Si", 0.6667, 0.8333, 0.3839], ["Si", 0.5, 1.0, 0.3839], ["Si", 0.6667, 0.3333, 0.3839], ["Si", 0.8333, 0.6667, 0.3839], ["Si", 0.8333, 0.1667, 0.3839], ["C", 0.1667, 0.6667, 0.37], ["C", 0.3333, 0.0, 0.37], ["C", 0.1667, 0.1667, 0.37], ["C", 0.3333, 0.5, 0.37], ["C", 0.5, 0.8333, 0.37], ["C", 0.5, 0.3333, 0.37], ["C", 0.6667, 0.6667, 0.37], ["C", 0.8333, 0.0, 0.37], ["C", 0.6667, 0.1667, 0.37], ["C", 0.8333, 0.5, 0.37], ["C", 0.0, 0.8333, 0.37], ["C", 0.0, 0.3333, 0.37], ["H", 0.1667, 0.6667, 0.3463], ["H", 0.3333, 0.0, 0.3463], ["H", 0.1667, 0.1667, 0.3463], ["H", 0.3333, 0.5, 0.3463], ["H", 0.5, 0.8333, 0.3463], ["H", 0.5, 0.3333, 0.3463], ["H", 0.6667, 0.6667, 0.3463], ["H", 0.8333, 0.0, 0.3463], ["H", 0.6667, 0.1667, 0.3463], ["H", 0.8333, 0.5, 0.3463], ["H", 0.0, 0.8333, 0.3463], ["H", 0.0, 0.3333, 0.3463], ["Si", 0.9977, 0.5, 0.0002], ["Si", 0.1579, 0.8263, 0.0026], ["Si", 0.9987, 0.9994, 0.0001], ["Si", 0.1624, 0.3369, 0.9977], ["Si", 0.3354, 0.6728, 0.9997], ["Si", 0.3269, 0.1575, 0.9985], ["Si", 0.497, 0.4955, 0.9971], ["Si", 0.6636, 0.833, 0.0003], ["Si", 0.5019, 0.9992, 0.0006], ["Si", 0.6636, 0.3263, 0.0001], ["Si", 0.829, 0.6708, 0.9995], ["Si", 0.835, 0.1662, 0.0005], ["C", 0.1649, 0.6639, 0.0146], ["C", 0.3305, 0.995, 0.0134], ["C", 0.1657, 0.1687, 0.0122], ["C", 0.3324, 0.5015, 0.0117], ["C", 0.4997, 0.8338, 0.0144], ["C", 0.4954, 0.3272, 0.0123], ["C", 0.6615, 0.664, 0.0134], ["C", 0.8328, 0.9992, 0.0141], ["C", 0.6669, 0.1642, 0.0147], ["C", 0.8297, 0.501, 0.0123], ["C", 0.996, 0.8327, 0.015], ["C", 0.9984, 0.3343, 0.0139], ["Si", 0.1665, 0.6657, 0.0561], ["Si", 0.3332, 0.9995, 0.0557], ["Si", 0.1667, 0.1676, 0.055], ["Si", 0.3333, 0.5003, 0.0547], ["Si", 0.5001, 0.8332, 0.056], ["Si", 0.4987, 0.332, 0.0549], ["Si", 0.6654, 0.6657, 0.0553], ["Si", 0.8334, 0.9999, 0.0558], ["Si", 0.6667, 0.166, 0.0561], ["Si", 0.8325, 0.5004, 0.0552], ["Si", 0.9986, 0.8331, 0.0563], ["Si", 0.0, 0.3336, 0.0556], ["C", 0.1667, 0.5, 0.0696], ["C", 0.3333, 0.8333, 0.0696], ["C", 0.1667, 1.0, 0.0696], ["C", 0.3333, 0.3333, 0.0696], ["C", 0.5, 0.6667, 0.0696], ["C", 0.5, 0.1667, 0.0696], ["C", 0.6667, 0.5, 0.0696], ["C", 0.8333, 0.8333, 0.0696], ["C", 0.6667, 1.0, 0.0696], ["C", 0.8333, 0.3333, 0.0696], ["C", 0.0, 0.6667, 0.0696], ["C", 0.0, 0.1667, 0.0696], ["Si", 0.1667, 0.5, 0.1115], ["Si", 0.3333, 0.8333, 0.1115], ["Si", 0.1667, 1.0, 0.1115], ["Si", 0.3333, 0.3333, 0.1115], ["Si", 0.5, 0.6667, 0.1115], ["Si", 0.5, 0.1667, 0.1115], ["Si", 0.6667, 0.5, 0.1115], ["Si", 0.8333, 0.8333, 0.1115], ["Si", 0.6667, 1.0, 0.1115], ["Si", 0.8333, 0.3333, 0.1115], ["Si", 0.0, 0.6667, 0.1115], ["Si", 0.0, 0.1667, 0.1115], ["C", 0.1667, 0.6667, 0.1255], ["C", 0.3333, 0.0, 0.1255], ["C", 0.1667, 0.1667, 0.1255], ["C", 0.3333, 0.5, 0.1255], ["C", 0.5, 0.8333, 0.1255], ["C", 0.5, 0.3333, 0.1255], ["C", 0.6667, 0.6667, 0.1255], ["C", 0.8333, 0.0, 0.1255], ["C", 0.6667, 0.1667, 0.1255], ["C", 0.8333, 0.5, 0.1255], ["C", 0.0, 0.8333, 0.1255], ["C", 0.0, 0.3333, 0.1255], ["Si", 0.1667, 0.6667, 0.1673], ["Si", 0.3333, 0.0, 0.1673], ["Si", 0.1667, 0.1667, 0.1673], ["Si", 0.3333, 0.5, 0.1673], ["Si", 0.5, 0.8333, 0.1673], ["Si", 0.5, 0.3333, 0.1673], ["Si", 0.6667, 0.6667, 0.1673], ["Si", 0.8333, 0.0, 0.1673], ["Si", 0.6667, 0.1667, 0.1673], ["Si", 0.8333, 0.5, 0.1673], ["Si", 0.0, 0.8333, 0.1673], ["Si", 0.0, 0.3333, 0.1673], ["C", 1.0, 0.5, 0.1811], ["C", 0.1667, 0.8333, 0.1811], ["C", 0.0, 0.0, 0.1811], ["C", 0.1667, 0.3333, 0.1811], ["C", 0.3333, 0.6667, 0.1811], ["C", 0.3333, 0.1667, 0.1811], ["C", 0.5, 0.5, 0.1811], ["C", 0.6667, 0.8333, 0.1811], ["C", 0.5, 1.0, 0.1811], ["C", 0.6667, 0.3333, 0.1811], ["C", 0.8333, 0.6667, 0.1811], ["C", 0.8333, 0.1667, 0.1811], ["Si", 1.0, 0.5, 0.2231], ["Si", 0.1667, 0.8333, 0.2231], ["Si", 0.0, 0.0, 0.2231], ["Si", 0.1667, 0.3333, 0.2231], ["Si", 0.3333, 0.6667, 0.2231], ["Si", 0.3333, 0.1667, 0.2231], ["Si", 0.5, 0.5, 0.2231], ["Si", 0.6667, 0.8333, 0.2231], ["Si", 0.5, 1.0, 0.2231], ["Si", 0.6667, 0.3333, 0.2231], ["Si", 0.8333, 0.6667, 0.2231], ["Si", 0.8333, 0.1667, 0.2231], ["C", 0.1667, 0.6667, 0.2371], ["C", 0.3333, 0.0, 0.2371], ["C", 0.1667, 0.1667, 0.2371], ["C", 0.3333, 0.5, 0.2371], ["C", 0.5, 0.8333, 0.2371], ["C", 0.5, 0.3333, 0.2371], ["C", 0.6667, 0.6667, 0.2371], ["C", 0.8333, 0.0, 0.2371], ["C", 0.6667, 0.1667, 0.2371], ["C", 0.8333, 0.5, 0.2371], ["C", 0.0, 0.8333, 0.2371], ["C", 0.0, 0.3333, 0.2371], ["H", 0.1667, 0.6667, 0.2608], ["H", 0.3333, 0.0, 0.2608], ["H", 0.1667, 0.1667, 0.2608], ["H", 0.3333, 0.5, 0.2608], ["H", 0.5, 0.8333, 0.2608], ["H", 0.5, 0.3333, 0.2608], ["H", 0.6667, 0.6667, 0.2608], ["H", 0.8333, 0.0, 0.2608], ["H", 0.6667, 0.1667, 0.2608], ["H", 0.8333, 0.5, 0.2608], ["H", 0.0, 0.8333, 0.2608], ["H", 0.0, 0.3333, 0.2608], ["O", 0.2994, 0.2113, 0.8635], ["O", 0.9455, 0.2019, 0.8054], ["Al", 0.3727, 0.14, 0.8391], ["Pr", 0.205, 0.8247, 0.7576], ["Al", 0.6406, 0.0689, 0.7378], ["O", 0.7086, 0.374, 0.7673], ["O", 0.7294, 0.566, 0.8103], ["Pr", 0.1517, 0.5047, 0.8069], ["Pr", 0.7819, 0.7575, 0.7447], ["O", 0.9147, 0.4815, 0.8164], ["O", 0.8397, 0.6753, 0.645], ["O", 0.3022, 0.1213, 0.9619], ["Al", 0.8229, 0.8538, 0.9477], ["Al", 0.9969, 0.0394, 0.8978], ["O", 0.492, 0.3594, 0.7147], ["Pr", 0.6351, 0.2411, 0.8784], ["O", 0.4117, 0.4573, 0.8244], ["Al", 0.4578, 0.8797, 0.9323], ["O", 0.4456, 0.3371, 0.7746], ["Al", 0.6938, 0.1676, 0.944], ["O", 0.495, 0.4804, 0.9615], ["O", 0.7859, 0.4993, 0.875], ["O", 0.2739, 0.8518, 0.9236], ["O", 0.0962, 0.3433, 0.7556], ["O", 0.5391, 0.3216, 0.9131], ["Pr", 0.6521, 0.9085, 0.8711], ["O", 0.3598, 0.6639, 0.6443], ["O", 0.0068, 0.5301, 0.7603], ["O", 0.1271, 0.9885, 0.9087], ["O", 0.373, 0.0926, 0.7519], ["O", 0.1453, 0.5368, 0.917], ["Al", 0.543, 0.4269, 0.8082], ["O", 0.8573, 0.9592, 0.7743], ["O", 0.0108, 0.514, 0.9634], ["O", 0.8521, 0.1887, 0.6434], ["O", 0.4451, 0.7613, 0.9027], ["Al", 0.1699, 0.665, 0.9459], ["O", 0.9901, 0.7586, 0.8443], ["O", 0.8838, 0.9242, 0.7095], ["Al", 0.2893, 0.5974, 0.8899], ["O", 0.223, 0.8477, 0.7071], ["O", 0.3157, 0.5931, 0.7126], ["O", 0.8311, 0.3131, 0.9197], ["O", 0.3124, 0.1743, 0.6425], ["O", 0.2086, 0.1117, 0.693], ["O", 0.6064, 0.191, 0.7187], ["Al", 0.1527, 0.1704, 0.661], ["O", 0.1605, 0.3289, 0.6419], ["Pr", 0.0146, 0.8478, 0.6817], ["Pr", 0.3279, 0.3176, 0.9262], ["O", 0.5989, 0.8642, 0.8231], ["O", 0.0449, 0.214, 0.9106], ["Pr", 0.4112, 0.0833, 0.6824], ["O", 0.3372, 0.7085, 0.9634], ["O", 0.8418, 0.1738, 0.964], ["O", 0.6606, 0.8245, 0.6421], ["O", 0.352, 0.4753, 0.8875], ["O", 0.0402, 0.2132, 0.6868], ["O", 0.5117, 0.5128, 0.6435], ["O", 0.1325, 0.8044, 0.9661], ["Al", 0.9583, 0.1957, 0.845], ["O", 0.523, 0.0077, 0.964], ["O", 0.5474, 0.7274, 0.7586], ["Al", 0.0012, 0.329, 0.6642], ["O", 0.6523, 0.3225, 0.6451], ["O", 0.6692, 0.8408, 0.9642], ["Al", 0.3025, 0.3722, 0.8548], ["Al", 0.5134, 0.8219, 0.7883], ["Pr", 0.1844, 0.6497, 0.6798], ["Al", 0.9708, 0.1515, 0.768], ["Al", 0.8667, 0.5389, 0.7815], ["O", 0.6701, 0.3053, 0.9643], ["O", 0.9467, 0.0334, 0.8588], ["Al", 0.4912, 0.7266, 0.7219], ["O", 0.7813, 0.1631, 0.8531], ["O", 0.8692, 0.6484, 0.7102], ["Al", 0.8517, 0.5764, 0.8406], ["O", 0.3187, 0.7343, 0.7875], ["O", 0.9906, 0.419, 0.6986], ["Pr", 0.2034, 0.833, 0.8711], ["O", 0.5678, 0.9995, 0.7727], ["O", 0.2309, 0.6448, 0.8573], ["O", 0.9921, 0.9809, 0.9638], ["O", 0.0187, 0.485, 0.6434], ["Pr", 0.9836, 0.9283, 0.8119], ["O", 0.8265, 0.8903, 0.91], ["O", 0.8245, 0.6925, 0.9624], ["Pr", 0.2517, 0.3188, 0.7223], ["Al", 0.9707, 0.3812, 0.7371], ["Pr", 0.7571, 0.4947, 0.9284], ["Al", 0.5412, 0.2809, 0.7446], ["Pr", 0.6832, 0.4907, 0.6801], ["O", 0.0037, 0.0132, 0.6435], ["Al", 0.2969, 0.1573, 0.7775], ["O", 0.4199, 0.0261, 0.8578], ["O", 0.5726, 0.9184, 0.7135], ["O", 0.1325, 0.1317, 0.7656], ["Pr", 0.7158, 0.193, 0.803], ["O", 0.9612, 0.7414, 0.7764], ["O", 0.2486, 0.0489, 0.8099], ["Al", 0.5175, 0.6664, 0.6587], ["O", 0.5042, 0.9988, 0.6454], ["O", 0.1496, 0.3448, 0.9615], ["O", 0.5881, 0.6847, 0.6947], ["O", 0.1291, 0.3465, 0.8469], ["Al", 0.0093, 0.3347, 0.9332], ["O", 0.5478, 0.2747, 0.8264], ["O", 0.6035, 0.0416, 0.9131], ["Al", 0.1932, 0.9571, 0.9416], ["O", 0.1746, 0.8297, 0.645], ["O", 0.8323, 0.1869, 0.7468], ["Pr", 0.7746, 0.0002, 0.679]]}, "definitions": "The barrier for holes is the channel's valence edge less the insulator's, and that for electrons is the insulator's conduction edge less the channel's. By our own rule, the glass's valence edge passes over one filled level for every 20 anions, which in oxides usually puts it 0.2 to 0.7 eV under the highest, and with nitrogen can put it further. Its conduction edge passes over up to as many empty levels that are spread over fewer than ten atoms.", "run_times": ["r²SCAN and HSE06 on the channel's crystal in our DFT code (8 atoms): 8 s on 16 vCPUs (Intel Xeon).", "melt, quench and vibrations of the glass with PET-MAD, 6 runs (105 atoms): 2,130 to 2,552 s each on 4 vCPUs (AMD EPYC).", "r²SCAN relaxation of the glass in our DFT code, 6 runs (105 atoms): 150 to 435 s each on 16 vCPUs (AMD EPYC, Intel Xeon).", "levels of the glass in our DFT code, once with HSE06 and twice with dielectric-dependent PBE0, 6 runs (105 atoms): 235 to 330 s each on 16 vCPUs (AMD EPYC).", "melt and quench of the insulator on the channel with PET-MAD, 10 runs (280 atoms): 670 to 3,869 s each on 16 vCPUs (AMD EPYC, Intel Xeon).", "r²SCAN relaxation of the stack in our DFT code, 10 runs (376 atoms): 255 to 521 s each on 16 vCPUs (AMD EPYC, Intel Xeon)."]}